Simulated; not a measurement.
{"film": "amorphous In–W oxide (In:W = 5:1)", "defect": "an oxygen vacancy", "series": "Oxygen vacancies in amorphous In–W oxide (In:W = 5:1), from site to site", "method": "Plane-wave PAW DFT in our DFT code, at the one k-point (¼, ¼, ¼) and at the film's own fixed lattice. r²SCAN found the structures, with the middle of a smooth cutoff at 330 eV in the searches and then at 540 eV. HSE06, DD-PBE0 and HISS are single points at those structures, at 510 eV. DD-PBE0 has 1/ε∞ = 0.258 of exact exchange, by the film's calculated ε∞, and HISS is a double range-separated hybrid. An even number of electrons was relaxed without spin, and then tested for a lower magnetic state in r²SCAN, but in the hybrids' single points only at saddles with a narrow gap, and where W has about a fifth or more of r²SCAN's highest filled level. \"HSE06, relaxed\" is no single point, but has each structure converged again in HSE06. At each charge DFT relaxed starting structures about the site, and for a full shell that stayed there a learned potential proposed more. The lowest form at the site was taken, which needn't be the lowest in the cell. Where hops were searched, it then settled, step by step, into any lower minimum that it reaches with its electrons kept, either over less than 0.2 eV or, if that minimum is no hop away, by a way no higher than its lowest hop. Values are for the settled form unless they say otherwise. No search was made for single electrons on one or two W ions, which r²SCAN may not hold. A vacancy lies at that O site of the perfect film which is left over when all O are matched to those by the least movement, so it can move while trapped electrons stay on some of the same metals. An ionised one often settles at another site, and its main level then includes that move. Annealing, which wasn't done, would let an ionised one find lower sites and the glass close up further about it, and so raise its levels. Where no other start held two electrons, some moved metals or an O by 1 to 3 Å to make room for them, and how fast such a form arises is unknown. A formation energy has the Fermi level at the conduction edge, counts O from ½O₂ and H from ½H₂ at rest, and has Kumagai and Oba's correction for a charge's images. A level (q/q′) is the Fermi level at which those charges tie. Levels are counted from the same method's conduction edge in the perfect cell, with its atoms at rest, so a negative one is in the gap and a positive one in the band. That edge is at Γ, from a 2×2×2 mesh. Electrons that spread over more than a quarter of the atoms are the band's, and give no value. Atoms' shares and charges, lengths and harmonic wavenumbers are r²SCAN's. A free energy adds the ideal gas and three modes for each atom that comes or goes, and no other change in the film's vibrations or edges. To see whether the glass itself had relaxed, each full shell's form was undone, with any missing O put back in the best of up to 25 holes. A form one hop away wasn't, and may include such a gain. It's the end of one of the lowest few hops, and others may end lower. A metal counts as bonded to O and to H within 2.65 and 2.45 Å for In and 2.55 and 2.25 Å for W. A bond to O is broken or made if it passes that by 0.15 Å on both sides. Coordinates are in Å from the O, the vacant site, the H or the middle of two H.", "film's_making": "The film is modelled by 6 cubic and periodic cells of 165 atoms, with no surface and no hydrogen of their own. They're fully oxidised (In at +3, W at +6), so no cation dopes them, and they have no carriers. A learned potential cooled each from a melt, at 30 K/ps from 1,900 to 700 K, at no pressure. Its cations began mixed at random, and cells so small can't show whether they would separate. r²SCAN relaxed the cells to zero pressure, though a cube keeps a shear stress, mostly of 1 to 2 GPa, and aged them: it put a vacancy (neutral, and +2) or a proton at each O, or a hydride beside each metal atom, relaxed, undid that and relaxed again, and kept forms that were over 0.04 eV lower with no O–O or metal–metal bond. A wider search can still find lower ones. A sputtered or ALD film isn't made so, and its structure may differ.", "known_errors": "A random sample of defects was repeated, across some tens of amorphous oxides of In or Sn with various other cations. At the same structures, 34 r²SCAN levels differed in VASP by 0.03 eV, and 70 formation energies by 0.05 (root mean squares; 2 and 4% of the gap). From each method's conduction edge, 136 levels lay on average 0.53 eV higher in r²SCAN than in the RPA with G₀W₀'s edge, and 0.38 higher in HSE06 (20 and 14% of G₀W₀'s gap). DD-PBE0's and HISS's differed from the RPA's by 2 and 4% of it (root mean squares), though their gaps are 19 and 23% wider. None of those was a one-electron level, or that of a hydroxyl's own search. The following tests are of the same methods in amorphous In–Ga–Zn oxides, and not in this film. At 34 sites r²SCAN's search was repeated with twice the effort and another seed. Of their 60 forms, 49 kept their energy within 0.05 eV. Seven came out lower, by up to 0.4 eV (about 30% of r²SCAN's gap), and four higher, by up to 0.75. Forms in five compositions were relaxed again in cells eight times as large, in r²SCAN at the lower cutoff and with no new search. Some bare vacancies then gave their electrons to the band, and fell by 0.4 to 1.5 eV (30% of r²SCAN's gap or more), so the small cell can hold forms that a film wouldn't. They were all three neutral ones whose filled level lay within 0.3 eV of the conduction edge, three of 13 from there to 0.7, and seven of nine at +1 within 0.6, but none of 13 deeper forms. With electrons kept at the defect, 39 levels moved by 0.05 eV (root mean square; 4% of that gap), and 81 formation energies by 0.06, but 20 others, in which more than five atoms move over 0.5 Å, by 0.18 (15%). Where the ionised vacancy barely stays at its site, how far it settles depends on the search. ", "lab_check": "Nothing that this method gives for defects in this film has been checked against measurements. Against six measured amorphous oxides with Sn or Mg, HSE06's gaps were on average 31% too narrow, and HISS's and DD-PBE0's 12 and 15% off (root mean squares). What follows is of the same method in oxides of In, Ga and Zn alone. We found no measured thermodynamic level or formation energy of this defect in an amorphous film, so those and their trends with composition are unchecked. In crystalline ZnO, each method makes the vacancy deep, with no stable +1 charge, as is observed. Its filled level's depth there was 32% (1.0 eV) less than its absorption peak's energy in HSE06, which misses our bar of 0.8 eV, and 9 to 11% less in DD-PBE0 and HISS. With no bar set, 53 neutral vacancies' filled levels in amorphous InGaZnO₄ were compared with the mean optical depths of states in two sorts of transistor, which were put down to vacancies only by comparison with DFT. On average HSE06's were 17 and 31% too shallow, DD-PBE0's 36 and 13% too deep, and HISS's within 15%. HSE06's gap of amorphous InGaZnO₄ is 21% under measured ones, and DD-PBE0's and HISS's are 8 to 9% over.", "cell": {"atoms": "In50 W10 O105", "side_Å": 13.16, "film's_density_g/cm³": 6.73}, "site": "cell 4, site 128 (In4), an O that was chosen at random, apart from its cell's others, but its defect then led to a lower form of the cell, in which it needn't be a typical one", "that_O_in_the_perfect_film": {"its_metals_(and_how_many_O_each_has)": "In at 2.02 Å (5 O), In at 2.14 Å (6 O), In at 2.16 Å (6 O), In at 2.34 Å (5 O)", "Bader_charge_e": -1.3, "electron's_potential_energy_over_the_mean_at_O_eV": 0.23, "atoms_within_3.5_Å_xyz": "O 0.00 0.00 0.00; In -1.52 -0.05 1.34; In 0.98 1.61 -1.01; In 1.60 -1.44 0.09; In -0.92 -0.66 -2.05; O 0.23 -2.21 -1.48; O 2.48 0.19 -1.03; O -2.58 -0.34 -0.85; O 1.33 2.58 0.76; O -1.33 2.43 -1.38; O -0.50 0.90 2.93; O 2.52 -0.38 1.85; O 0.19 0.78 -3.07; In 1.51 1.48 2.57; O -2.00 -1.99 1.86; O -2.95 1.41 1.16"}, "cell's_gap_eV": {"r²SCAN": 1.9, "HSE06": 2.89, "DD-PBE0": 3.68, "HISS": 3.78, "HSE06, relaxed": 2.94}, "calculated_static_permittivity_in_the_correction": 15.1, "charges": [{"charge": "+2", "starting_structures": "29, of which 6 went to another place or bonding", "film's_change": {"furthest_move": "In by 1.08 Å", "move_over_0.5_Å": "4 In and 4 O", "bonds_broken": "3 In–O", "bonds_made": "5 In–O"}, "atoms_within_3.5_Å_xyz": "In 1.62 -1.50 0.28; In 0.86 1.70 -1.17; O 0.23 -2.01 -1.27; O 2.20 0.15 -0.97; O -2.40 -0.35 -1.11; In -0.93 -0.84 -2.50; O 1.18 2.48 0.71; O -1.61 -2.01 1.50; In -1.95 -0.17 2.34; O -1.21 2.44 -1.45; O 2.49 -0.31 1.80; O -0.47 1.13 3.00; O 0.18 0.78 -3.18; In 1.53 1.49 2.56; O -2.90 1.30 1.19", "formation_energy_eV": {"r²SCAN": 3.31, "HSE06": 3.46, "DD-PBE0": 4.19, "HISS": 4.42, "HSE06, relaxed": 3.56}, "of_which_the_images'_correction_in_r²SCAN_eV": 0.29, "a_lower_form_one_hop_away": {"hop": "the vacancy moves", "barrier_in_r²SCAN_eV": 0.47, "formation_energy_eV": {"r²SCAN": 2.75, "HSE06": 2.85, "DD-PBE0": 3.57, "HISS": 3.74, "HSE06, relaxed": 2.92}}}, {"charge": "+1", "starting_structures": "3, of which 1 gave electrons to the conduction band", "trapped_electrons": {"of_the_highest_filled_level": "In with 4 O has 28% (and gains 0.45 e), In with 5 O has 7% (and gains 0.14 e)", "closest_of_those_metals": "In–In at 3.35 Å, against 3.63 in the perfect film"}, "film's_change": {"furthest_move": "In by 0.51 Å", "move_over_0.5_Å": "1 In", "bonds_made": "1 In–O"}, "trapped_electrons'_Kohn–Sham_level_eV": {"r²SCAN": -1.02, "HSE06": -1.53, "DD-PBE0": -2.26, "HISS": -2.07, "HSE06, relaxed": -1.55}, "formation_energy_eV": {"r²SCAN": 3.46, "HSE06": 3.6, "DD-PBE0": 3.99, "HISS": 4.46, "HSE06, relaxed": 3.65}, "of_which_the_images'_correction_in_r²SCAN_eV": 0.08}, {"charge": "0", "starting_structures": "36, of which 5 gave electrons to the conduction band", "trapped_electrons": {"of_the_highest_filled_level": "In with 4 O has 27% (and gains 0.82 e), In with 5 O has 9% (and gains 0.26 e)", "closest_of_those_metals": "In–In at 3.00 Å, against 3.63 in the perfect film"}, "film's_change": {"furthest_move": "In by 1.24 Å", "move_over_0.5_Å": "1 In and 2 O", "bonds_broken": "3 In–O", "bonds_made": "3 In–O"}, "atoms_within_3.5_Å_xyz": "In -1.21 -0.23 1.05; In 1.44 -1.39 0.27; In 0.81 1.71 -1.05; O 2.21 0.22 -0.91; O 0.17 -2.06 -1.31; O -2.39 -0.34 -0.94; In -0.99 -0.83 -2.44; O 1.17 2.55 0.81; O -1.26 2.50 -1.30; O 0.10 0.87 -2.99; O 2.57 -0.32 1.96; O -2.76 1.26 1.20; O -0.52 1.16 3.01; In 1.60 1.57 2.60; O -2.12 -2.01 1.90", "trapped_electrons'_Kohn–Sham_level_eV": {"r²SCAN": -1.17, "HSE06": -1.71, "DD-PBE0": -2.44, "HISS": -2.2, "HSE06, relaxed": -1.81}, "formation_energy_eV": {"r²SCAN": 2.73, "HSE06": 2.69, "DD-PBE0": 2.73, "HISS": 3.36, "HSE06, relaxed": 2.71}}], "level_(+2/0)_from_the_conduction_edge_eV": {"r²SCAN": -0.29, "HSE06": -0.39, "DD-PBE0": -0.73, "HISS": -0.53, "HSE06, relaxed": -0.43}, "that_level_with_the_lower_forms_one_hop_away_eV": {"r²SCAN": -0.01, "HSE06": -0.08, "DD-PBE0": -0.42, "HISS": -0.19, "HSE06, relaxed": -0.11}, "stable_charge_at_the_conduction_edge,_before_any_hop": {"r²SCAN": "0", "HSE06": "0", "DD-PBE0": "0", "HISS": "0", "HSE06, relaxed": "0"}, "those_methods_agree_on_it": true, "levels_with_every_charge_at_the_chosen_site_eV": {"(+2/+1)": {"r²SCAN": 0.15, "HSE06": 0.14, "DD-PBE0": -0.2, "HISS": 0.05, "HSE06, relaxed": 0.08}, "(+1/0)": {"r²SCAN": -0.73, "HSE06": -0.91, "DD-PBE0": -1.26, "HISS": -1.1, "HSE06, relaxed": -0.94}}, "correlation_energy_U_there,_the_second_electron's_level_less_the_first's_eV": {"r²SCAN": -0.88, "HSE06": -1.04, "DD-PBE0": -1.06, "HISS": -1.15, "HSE06, relaxed": -1.02}, "notes": ["Adding this defect and undoing it lowered the cell by 1.06 eV in r²SCAN, so the search began again from the lower cell, in which the chosen O may have moved, and all values are counted from that."], "note_on_the_runs": "A run of rough relaxations has up to four, with the time of all and the steps of the longest.", "run_times": ["rough r²SCAN relaxations of a search, in our DFT code, 99 runs (164 to 165 atoms): 79 to 2,754 s each on 4 vCPUs (AMD EPYC, AMD EPYC 9755, Intel Xeon).", "relaxations with a learned potential, and not DFT, 6 runs (164 atoms): 5 to 8 s each on one shared H100.", "r²SCAN relaxation and single point, in our DFT code, 7 runs (164 to 165 atoms): 282 to 842 s each on 8 vCPUs (AMD EPYC, AMD EPYC 9755, Intel Xeon).", "single points in HSE06, DD-PBE0, HISS, with the search for lower states, in our DFT code, 4 runs (164 to 165 atoms): 57 to 153 s each on one H100.", "HSE06 relaxation and single point, in our DFT code, 4 runs (164 to 165 atoms): 25 to 51 s each on one H100.", "the molecule O₂ in each method, in our DFT code (2 atoms): 322 s on 8 vCPUs (Intel Xeon).", "r²SCAN force constants by finite differences, in our DFT code (165 atoms): 503 s on 8 vCPUs (Intel Xeon).", "single points in r²SCAN, HSE06, DD-PBE0, HISS, with the search for lower states, in our DFT code (165 atoms): 138 s on one H100.", "single points in HSE06, with the search for lower states, in our DFT code (165 atoms): 44 s on one H100."]}